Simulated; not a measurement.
{"formula": "NbPd9Sb2", "space_group": "P4/mmm", "property": "Bader charges", "method": {"name": "r²SCAN, with Bader's analysis of the density", "program": "our DFT code", "known_error": "In our tests on over 100 crystals, our DFT code's and VASP's mean charges of an element differed by 0.01 e in the median, and by about 0.3 e at most, in perchlorates, where our DFT code's match a calculation with all the electrons."}, "notes": ["Sites are numbered by element in the order of the structure's list, and are given only where an element's atoms differ by 0.05 e or more.", "A Bader charge is not an oxidation state: in a salt it's usually smaller, and in an alloy it also counts how the atoms share the space.", "Our own script averages the atoms' charges, and gives any maximum of the density on a bond between two like atoms of a non-metal or metalloid to those atoms.", "Electrons between the atoms, as in an electride, count as an atom's unless the density has a maximum there.", "The values leave out spin–orbit coupling."], "structure": {"cell": {"a": 3.98, "c": 12.124}, "sites": [["Nb", "1a", 0, 0, 0], ["Pd", "1c", 0.5, 0.5, 0], ["Pd", "2e", 0, 0.5, 0.5], ["Pd", "2h", 0.5, 0.5, 0.326], ["Pd", "4i", 0, 0.5, 0.1559], ["Sb", "2g", 0, 0, 0.3369]], "relaxed_in": "r²SCAN", "starting_structure": "a calculated one from the Alexandria database"}, "values": {"mean_charges_e": {"Nb": 1.54, "Pd": -0.28, "Sb": 0.51}, "charges_of_unlike_sites_e": {"Pd1": -0.41, "Pd2": -0.21, "Pd3": -0.23, "Pd4": -0.32}, "mean_basin_volumes_Å3": {"Nb": 12.6, "Pd": 16.0, "Sb": 17.9}}, "ground_state": {"method": "r²SCAN", "program": "our DFT code", "energy_above_hull_meV_per_atom": 58, "magnetic_order": "none"}, "run_times": {"this_property": ["Our DFT code, r²SCAN single point with Bader charges (12 atoms, 486 k-points): 51 s on 4 vCPUs (Intel Xeon)."]}}